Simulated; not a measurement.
{"formula": "CsNaPuO3", "space_group": "P2_1/m", "property": "relaxed structure and formation energy", "method": {"name": "r²SCAN", "program": "dft", "known_error": "On compounds of Pa to Cm in our tests, with or without rVV10, it missed over 50 measured formation enthalpies by 0.07 to 0.08 eV per atom and 147 volumes by 2.2% on average."}, "notes": ["A learned potential took the relaxation's first steps, and DFT finished it. No distortion of lower symmetry was looked for, except any that an order of spins or orbitals brings, so the crystal may be unstable against one.", "The values with spin–orbit coupling rest on a further run, with no atom moved and the spins started along c. All the others leave it out. With Pa to Cm we haven't tested the coupling's effect on the formation energy against measurement, and it can differ much between functionals and between programs.", "The hull is built from a list of measured and predicted phases of these elements, in the same method. Most of those were relaxed by a learned potential and then loosely by DFT, which in a few left the potential's cell as it was.", "In our tests the cohesive energies of Th to Cm missed by up to 1 eV per atom.", "The density takes Pu's mass number as 244.", "A label such as O1 counts that element's sites, in the structure's order.", "The formation energy is relative to bcc Cs, bcc Na, distorted δ-Pu (not its usual form, antiferromagnetic in r²SCAN, unlike the real metal) and O₂ molecules.", "Our list of phases has no other structure of this formula, so none was compared.", "A partly filled 5f shell has several states in r²SCAN, and a calculation can end in one that is up to 0.1 eV per atom above the lowest, with another gap and another ranking of the magnetic orders.", "The moments on plutonium are the spins alone, without the orbital moment, which opposes the spin and is usually as large or larger. The real moments on plutonium, and their order, may be quite different, or they may vanish.", "Plutonium has no stable isotope, so this crystal is radioactive.", "With spin–orbit coupling a gap in r²SCAN is usually too narrow, so it needn't be nearer the real one than the gap without.", "r²SCAN can choose the wrong magnetic order, or give one to a crystal that really has none."], "caution": "Some of these results are doubtful; see the notes after them.", "structure": {"cell": {"a": 7.282, "b": 3.643, "c": 9.656, "beta": 109.66}, "sites": [["Cs", "2e", 0.1342, 0.25, 0.1894], ["Na", "2e", 0.8399, 0.25, 0.4508], ["Pu", "2e", 0.3757, 0.25, 0.8355], ["O", "2e", 0.091, 0.25, 0.6753], ["O", "2e", 0.5493, 0.25, 0.2692], ["O", "2e", 0.6714, 0.25, 0.0215]], "relaxed_in": "r²SCAN", "before_relaxation": {"source": "a calculated one from the Alexandria database", "space_group": "P2_1/m", "cell": {"a": 7.34, "b": 3.624, "c": 9.783, "beta": 110.13}, "sites": [["Cs", "2e", 0.1332, 0.25, 0.1914], ["Na", "2e", 0.839, 0.25, 0.4498], ["Pu", "2e", 0.3777, 0.25, 0.8378], ["O", "2e", 0.0912, 0.25, 0.6777], ["O", "2e", 0.548, 0.25, 0.2668], ["O", "2e", 0.6706, 0.25, 0.023]]}}, "values": {"formation_energy_eV_per_atom": -2.454, "energy_above_hull_meV_per_atom": 58, "cohesive_energy_eV_per_atom": 4.71, "band_gap_eV": 0.94, "gap_is_direct": false, "least_direct_gap_eV": 1.04, "density_g_per_cm3": 6.17, "volume_Å3_per_atom": 20.1, "magnetic_order": "ferromagnetic", "kind_of_order_is_decided_in_this_method": false, "net_moment_μB_per_formula_unit": 4.0, "formation_energy_with_spin_orbit_eV_per_atom": -2.475, "band_gap_with_spin_orbit_eV": 0.82, "dimensions_of_bonding": 3, "is_polar": false, "nearest_neighbours_Å": {"Pu–O": 2.13, "Na–O": 2.25, "Cs–O": 2.86}, "neighbours": {"Cs": "6 O at 2.86 to 3.38 Å", "Na": "4 O (1 at 2.25, 1 at 2.32 and 2 at 2.34 Å) [NaO₄, with angles of 85, 102, 104 and 166°]", "Pu": "6 O at 2.13 to 2.38 Å [PuO₆ octahedron, uneven bonds, angles 75 to 109°]", "O1": "1 Pu at 2.13 Å, 3 Na (1 at 2.32 and 2 at 2.34 Å) and 2 Cs at 3.03 Å", "O2": "2 Pu at 2.24 Å, 1 Na at 2.25 Å and 1 Cs at 2.86 Å", "O3": "3 Pu (1 at 2.29 and 2 at 2.38 Å) and 3 Cs (1 at 3.21 and 2 at 3.38 Å)"}, "shortest_distances_of_other_pairs_Å": {"Na–Na": 2.86, "Na–Pu": 3.24, "Pu–Pu": 3.58, "Cs–Cs": 3.64, "Cs–Na": 3.82}, "lowest_mixture_of_other_formulas": [{"formula": "Cs2PuO3", "space_group": "Cmc2_1", "share_of_atoms": 0.5, "formation_energy_eV_per_atom": -2.426, "structure_is_by_analogy": true}, {"formula": "Na2PuO3", "space_group": "C2/c", "share_of_atoms": 0.5, "formation_energy_eV_per_atom": -2.598, "structure_is_by_analogy": true}], "energy_above_that_mixture_meV_per_atom": 58}, "notes_on_the_results": {"notes": ["Through its 4 O, Na shares edges with 2 Na and 2 Pu, and corners with 2 Na (Na–O–Na 102°) and 1 Pu. Through its 6 O, Pu shares edges with 2 Na and 4 Pu, and a corner with 1 Na. That count leaves out Cs.", "The magnetic order is undecided, since the lowest states are too close to rank with confidence.", "The band gap is indirect, from the zone-boundary point k = (0, 0, 0.5) to a point near k = (0.08, 0.22, 0.36). Both edges of the gap belong to the majority spin. The least direct gap within one spin lies at Γ. r²SCAN puts the filled 5f levels of plutonium too high and the empty ones too low, so the real gap may be much wider than r²SCAN's, as it was by 1.5 to 2 eV in our tests of three dioxides. Here k is in the reciprocal axes of the conventional cell."]}, "run_times": {"relaxation_and_ground_state": ["The learned potential PET-OMat, first guess at the structure, which DFT may not use (12 atoms): 8 s on 4 vCPUs (Intel Xeon).", "r²SCAN single point, 6 runs (12 atoms, spin-polarised): from 15 s to 23 s (both of those: 48 k-points, light settings) on 4 vCPUs (AMD EPYC), summing to 1.9 min.", "r²SCAN single point, 13 runs (spin-polarised): from 11 s (24 atoms, 24 k-points, light settings) to 3.4 min (48 atoms, 18 k-points, light settings) on 16 vCPUs, summing to 11 min.", "r²SCAN relaxation (12 atoms, 84 k-points, spin-polarised, 10 steps): 2.4 min on 16 vCPUs (Intel Xeon).", "r²SCAN single point with band energies, 3 runs (12 atoms, spin-polarised): from 20 s (48 k-points, bands at 22 k-points) to 2.0 min (168 k-points, bands at 37 k-points) on 16 vCPUs (Intel Xeon), summing to 3.1 min.", "r²SCAN+SOC single point with band energies, 2 runs (12 atoms, 48 k-points): 6.0 min (bands at 22 k-points) and 7.6 min (with a search for the band edges over many further k-points) on 16 vCPUs (Intel Xeon).", "Together these used 8.2 vCPU-hours."]}}